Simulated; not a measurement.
{"formula": "PrScO3", "space_group": "Pnma", "property": "relaxed structure and ground state", "method": {"name": "PBE+D3", "program": "our DFT code", "in_general": "The crystal is relaxed with density functional theory in our DFT code, a plane-wave PAW code, using PBE+D3, with spin. That is PBE, a GGA functional, with the D3(BJ) correction for dispersion forces. DFT starts from a learned potential's guess (PET-MAD or PET-OMat) where that lies near the starting structure, and from the starting structure too where the guess goes far. A few collinear magnetic orders are tried wherever a moment survives, and the relaxation keeps the starting symmetry unless such an order lowers it. All this is at 0 K, for perfectly ordered crystals, without zero-point energy, spin–orbit coupling or a Hubbard U.", "caveats": ["Holding 4f in the core can leave false steps in formation energy against La and Lu, which keep it in the valence. We haven't measured them in PBE+D3. A frozen 4f shell overstates the lanthanides' contraction. In our r²SCAN tests against measured cells, insulators' volumes were typically 2% too large with Pr or Nd and 1 to 2% too small with Dy to Tm, against 0.5% too large with Y, La or Lu.", "Our PAW files hold the 4f electrons of Pr in the core, as those of a trivalent ion, so its 4f moments and levels are left out unless a method treats that shell by name."]}, "notes": ["Pr is calculated as trivalent, with its 4f electrons held in the core, so their moment and levels are left out. Its PAW file is pslibrary's, regenerated by Quantum ESPRESSO 7.5's atomic code with an added f projector that was set by agreement with VASP.", "Holding 4f in the core can leave false steps in formation energy against La and Lu, which keep it in the valence. We haven't measured them in PBE+D3. A frozen 4f shell overstates the lanthanides' contraction. In our r²SCAN tests against measured cells, insulators' volumes were typically 2% too large with Pr or Nd and 1 to 2% too small with Dy to Tm, against 0.5% too large with Y, La or Lu."], "values": {"volume_Å3_per_atom": 13.12, "density_g_per_cm3": 5.92, "formation_energy_eV_per_atom": -3.533, "band_gap_eV": 4.35, "least_direct_gap_eV": 4.35, "magnetic_order_without_4f_moments": "none"}, "structure": {"cell": {"a": 5.812, "b": 8.049, "c": 5.611}, "sites": [["Pr", "4c", 0.0541, 0.25, 0.4854], ["Sc", "4a", 0, 0, 0], ["O", "4c", 0.4633, 0.25, 0.6044], ["O", "8d", 0.2019, 0.5553, 0.701]], "relaxed_in": "PBE+D3", "starting_structure": "a measured one from the Crystallography Open Database", "before_relaxation": {"space_group": "Pnma", "cell": {"a": 5.78, "b": 8.025, "c": 5.608}, "sites": [["Pr", "4c", 0.0507, 0.25, 0.4879], ["Sc", "4a", 0, 0, 0], ["O", "4c", 0.4605, 0.25, 0.6052], ["O", "8d", 0.1992, 0.5555, 0.6977]]}}, "measured": ["Measured at 298 K: a = 5.780 Å, b = 8.025 Å and c = 5.608 Å (Gesing et al., Zeitschrift für Kristallographie - New Crystal Structures 224, 365, 2009; COD 8103032). The relaxed volume is 0.9% larger. In the measured cell, the relaxed fractional coordinates put every atom within 0.03 Å of its measured place."], "notes_on_the_results": {"notes": ["Relaxed PrScO₃: space group Pnma, 20 atoms in the primitive cell, 13.12 Å³ per atom, 5.92 g/cm³", "Neighbours: Pr has 8 O at 2.36 to 2.87 Å [1 more O at 3.35 Å]. Sc has 6 O (2 at 2.10 and 4 at 2.11 Å) [ScO₆ octahedron]. O1 has 2 Sc at 2.11 Å (146° apart) and 2 Pr at 2.36 and 2.47 Å. O2 has 2 Sc at 2.10 and 2.11 Å (147° apart) and 3 Pr (1 at 2.40, 1 at 2.65 and 1 at 2.87 Å). The shortest Pr–Sc distance is 3.28 Å and Pr–Pr 3.93 Å.", "Formation energy: −3.533 eV per atom, from double hcp Pr (space group P6_3/mmc), hcp Sc (space group P6_3/mmc) and O₂ molecules.", "Magnetism: no moments survive from a start with parallel spins. Pr's 4f moment is left out, since its 4f electrons are held in the core.", "Band gap (PBE+D3): 4.35 eV, direct, at Γ."]}, "run_times": {"this_calculation": ["Our DFT code, PBE+D3 single point, 2 runs (20 atoms): 19 s (150 k-points) and 28 s (36 k-points, spin-polarised) on 4 vCPUs (Intel Xeon).", "Our DFT code, PBE+D3 relaxation (20 atoms, 36 k-points, 7 steps): 59 s on 4 vCPUs (Intel Xeon).", "Our DFT code, PBE+D3 single point with band energies (20 atoms, 36 k-points, bands at 72 k-points): 6 s on 16 vCPUs (AMD EPYC).", "Our DFT code, PBE+D3 single point with band energies (20 atoms, 36 k-points, bands at 4 k-points): 9 s on 4 vCPUs (Intel Xeon).", "s-dftd3, D3 dispersion energies at several volumes (20 atoms): 1 s on 4 vCPUs (AMD EPYC).", "Together these used 9.3 vCPU-minutes."]}}